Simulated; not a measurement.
{"formula": "LiBaBO3", "space_group": "P2_1/c", "property": "lattice thermal conductivity", "of": {"temperature_K": 600}, "method": {"name": "the phonons' Boltzmann equation with three-phonon, four-phonon and isotope scattering, and wave-like tunnelling between branches, on forces from r²SCAN", "program": "The DFT code, phono3py 4.13 and FourPhonon 1.3, with our own scripts for the force constants", "known_error": "In our tests near 300 K, some in PBEsol, crystals that were too anharmonic for this method or had imaginary modes came out at 0.3 to 4 times the measured value."}, "notes": ["Wavevectors q are in the reciprocal axes of the conventional cell.", "The remaining notes are on the crystal's structure and ground state.", "The gap in r²SCAN is typically 20 to 30% too narrow, by our tests."], "caution": "Some of these results are doubtful; see the notes after them.", "values": {"conductivity_W_per_m_K": null}, "structure": {"cell": {"a": 6.479, "b": 7.114, "c": 7.414, "beta": 117.75}, "sites": [["Li", "4e", 0.0957, 0.071, 0.1974], ["Ba", "4e", 0.3239, 0.6394, 0.1644], ["B", "4e", 0.2104, 0.1635, 0.9172], ["O", "4e", 0.0136, 0.1624, 0.7277], ["O", "4e", 0.2566, 0.0054, 0.0381], ["O", "4e", 0.354, 0.1818, 0.4758]], "relaxed_in": "r²SCAN", "starting_structure": "a measured one from the Crystallography Open Database"}, "ground_state": {"method": "r²SCAN", "program": "dft", "energy_above_hull_meV_per_atom": 0, "magnetic_order": "none"}, "notes_on_the_results": {"notes": ["The conductivity isn't settled, since the calculation gives its phonons a mean width of 10.7% of their frequencies, which is too wide for the method, whose limit is 8%. That width may be the method's error, since the crystal has stiff bonds, with phonons up to 1351 cm⁻¹, and where such bonds swing, as in a molecular ion, this method can overstate four-phonon scattering. Without four-phonon scattering, whose calculated rates are unsure once they are so high, the mean width would be 4.9%. The fitted force constants give no imaginary phonon.", "The solution itself came to 1.08 W/(m K), as a mean over directions. That and the figures below may be far off, and count as no values. In our tests, crystals that were too anharmonic mostly came out at 0.4 to 0.9 times their measured conductivities, but CuI at 4 times. The force constants were fitted to the forces in 70 randomly displaced supercells, with Born charges found by perturbation theory with r²SCAN.", "By direction, the solution came to 0.92 W/(m K) along a, 1.11 along b and 1.03 along c, and its principal values are 0.85, 1.11 and 1.29. The lowest lies 23° from a.", "The heat capacity is 2.87 MJ/(m³ K). In displacements as large as classical thermal motion's, the cubic forces are 22% of the harmonic ones. The strongest bonds set that figure, which says little of a loosely held atom. Over all the modes, most of which carry little heat, the phonons' widths are on average 10.7% of their frequencies, and would be 4.9% without four-phonon scattering. Four-phonon collisions make 24% of the scattering of those that carry the heat.", "Half of the heat is carried by phonons below 51 cm⁻¹, and nine tenths below 151, in a spectrum that reaches 1351 and whose widest gap runs from 920 to 1205. Half is carried by free paths of over 7.5 nm, in modes that hold 0.52% of the heat capacity. Half is carried by phonons that are faster than 2.5 km/s, and half by those that live longer than 2.4 ps. These medians follow whichever modes still carry the heat, so more scattering can raise them.", "By frequency, in steps of 50 cm⁻¹ from zero, the shares of the heat are 50, 37, 4, 2, 2 and 2%, with 4% above 300. By branch, counted from the lowest at each wavevector, the first 6 carry 31, 26, 23, 2, 1 and 1%, and the other 66 together 15%.", "These are the 8 modes with the largest shares of the heat on this mesh of 245 wavevectors, each with its number of equivalent wavevectors, its frequency, speed and lifetime, and their joint share: branch 3 at q = (1/7, 0, 0), ×2, 44 cm⁻¹, 5.5 km/s, 4.8 ps, 4.7%; branch 3 at q = (1/7, 1/7, 0), ×4, 57 cm⁻¹, 4.9 km/s, 2.8 ps, 3.5%; branch 3 at q = (0, 1/7, 0), ×2, 36 cm⁻¹, 5.1 km/s, 4.4 ps, 2.8%; branch 2 at q = (0, 1/7, 0), ×2, 22 cm⁻¹, 3.2 km/s, 11 ps, 2.8%; branch 1 at q = (1/7, 0, 0), ×2, 25 cm⁻¹, 3.0 km/s, 9.3 ps, 2.7%; branch 2 at q = (1/7, 0, −1/5), ×2, 25 cm⁻¹, 3.3 km/s, 6.8 ps, 2.7%; branch 3 at q = (0, 0, 1/5), ×2, 56 cm⁻¹, 5.2 km/s, 2.4 ps, 2.2%; branch 3 at q = (0, 1/7, 1/5), ×4, 64 cm⁻¹, 4.4 km/s, 2.0 ps, 2.1%. The modes nearest Γ also stand for the longer waves that the mesh misses, so their shares, and those of the lowest frequencies, depend on the mesh. The four-phonon rates are sampled at random, so the lifetime and share of a mode that is scattered mostly that way can be far off.", "It would be 24% higher without four-phonon scattering, 1% higher with one isotope of each element, and the same by relaxation times. Tunnelling between modes gives 40% of it, or 0.44 W/(m K), which is left out of the shares of the heat above. Our own correction for the longest sound waves, which phono3py's mesh samples poorly, gives 11% of the conductivity. In grains of 100 nm, whose walls scatter every phonon, it is 1.01 W/(m K), or 94% as much. That includes 0.44 W/(m K) of tunnelling, which was calculated again with the walls' scattering added to the modes' widths. Of the heat in those grains, tunnelling aside, half is carried below 53 cm⁻¹ and nine tenths below 163, and the lowest three branches carry 78%. With tunnelling, the conductivity within such a grain is 0.86 W/(m K) along a, 1.04 along b and 0.97 along c. Tunnelling isn't calculated again for the mean values without four-phonon scattering and with one isotope of each element, but is held at 0.44 W/(m K).", "By the fitted force constants, the lowest optical mode at Γ is 79 cm⁻¹, moving the atoms mostly along c, with 98% of its kinetic energy on Ba; and the lowest mode of the waves that double the cell, at q = (0, 1/2, 0), is 55 cm⁻¹, moving the atoms mostly along c, with 79% of its kinetic energy on Ba and 16% on O. A mode can be low because its atoms are heavy, so these shares needn't show which atom is held most loosely.", "At 600 K its phonons are strongly damped. Heat then also shifts their frequencies, which is left out, and can change the value by a third or more. The widths and the four-phonon share may be too high, and the conductivity too low, since the crystal has stiff bonds, with phonons up to 1351 cm⁻¹, and where such bonds swing, as in a molecular ion, this method can overstate four-phonon scattering.", "A separate calculation of its harmonic spectrum, by frozen waves, found no imaginary mode at its own wavevectors."]}, "run_times": {"this_property": ["Drawing of randomly displaced supercells: 3 s on 4 vCPUs (AMD EPYC).", "r²SCAN single point, 74 runs: from 7 s (72 atoms, 4 k-points) to 35 s (120 atoms, 2×2×2 k-mesh) on 16 vCPUs, summing to 18 min.", "r²SCAN DFPT permittivity and Born charges with their ground state (24 atoms, 36 k-points, further k-points of its own for the field's response): 19 s on 16 vCPUs (AMD EPYC).", "phono3py and FourPhonon, phonon Boltzmann transport with three-phonon scattering and randomly sampled four-phonon processes, after a fit of force constants to given forces (24 atoms, 245 three-phonon q-points): 6.7 min on 16 vCPUs (Intel Xeon).", "Together these used 6.6 vCPU-hours."]}}